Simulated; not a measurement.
{"formula": "Rb2ZrTe3", "space_group": "P2_1/c", "property": "refractive index and optical absorption", "method": {"name": "r²SCAN+rVV10 by independent particles, moved to HSE06's gap, without excitons, local fields, phonons or spin–orbit coupling", "program": "dft", "known_error": "In our tests on 54 crystals with direct gaps over 1.2 eV, it missed the refractive index measured below the gap by 3% on average, while Abbe numbers were about a quarter too high, and absorption near the edge was often only half the measured."}, "notes": ["If p, d or f levels of Te form a band edge, spin–orbit coupling mixes them, which can shrink the spread between polarisations.", "The remaining notes are on the crystal's structure and ground state.", "Without spin–orbit coupling, a narrow gap in r²SCAN+rVV10 of a compound of Sb, Te, Hg or Tl can be too wide as well as too narrow."], "caution": "Some of these results are doubtful; see the notes after them.", "structure": {"cell": {"a": 9.951, "b": 14.031, "c": 6.978, "beta": 110.76}, "sites": [["Rb", "4e", 0.0955, 0.1289, 0.1327], ["Rb", "4e", 0.346, 0.0578, 0.6897], ["Zr", "4e", 0.2929, 0.7461, 0.3072], ["Te", "4e", 0.0865, 0.647, -0.032], ["Te", "4e", 0.2746, 0.5848, 0.5714], ["Te", "4e", 0.4775, 0.1808, 0.3074]], "relaxed_in": "r²SCAN+rVV10", "starting_structure": "a calculated one from the Materials Project"}, "values": {"refractive_index_at_long_wavelengths": 3.07, "electronic_permittivity": 9.43, "refractive_index_at_589_nm": 3.32, "refractive_index_at_589_nm_by_polarisation": {"nearly perpendicular to the bc plane": 3.27, "along b": 3.31, "at 7° from c": 3.38}, "birefringence_at_long_wavelengths": 1.157, "birefringence_at_589_nm": 0.104, "abbe_number": null, "onset_of_direct_absorption_at_1_per_μm_eV": 0.8, "onset_above_band_gap_eV": 0.04, "onset_of_direct_absorption_at_10_per_μm_eV": 0.87, "direct_absorption_at_589_nm_per_μm": 6.2, "efficiency_of_an_ideal_solar_cell_0.5_μm_thick_by_direct_absorption_percent": 24.0}, "ground_state": {"method": "r²SCAN+rVV10", "program": "dft", "energy_above_hull_meV_per_atom": 0, "magnetic_order": "none"}, "notes_on_the_results": {"notes": ["Every transition is moved up by 0.24 eV, which makes the least direct gap 0.80 eV, as in HSE06. The band gap in HSE06 is 0.77 eV, and without phonons nothing is absorbed between the two.", "The transition across r²SCAN+rVV10's least direct gap, at Γ, is allowed: its Kane energy 2|p|²/m is 1.18 eV, as a mean over polarisations. That is summed over the 3 transitions within about 0.03 eV of the lowest.", "Some polarisation reaches 1 per μm at 0.80 eV, and at 1.13 eV all of them do, a spread of 0.33 eV. The first polarisation lies along c and the last perpendicular to the bc plane, 89° apart.", "Up to 8 eV, the mean ε₂, smoothed by 0.1 eV, has peaks of 10 at 1.0 eV, 8.6 at 2.4 eV, 6.6 at 3.9 eV and 5.6 at 5.8 eV.", "Light of 589 nm lies above the direct gap, so the index there is the real part of a complex one, which we haven't tested and which can change fast with the wavelength. The mean index doesn't rise from 656 nm to 486, where it is 2.87 and 2.67, so it has no Abbe number.", "Sunlight (AM1.5G) offers 56.7 mA/cm² above the band gap of 0.77 eV, of which a film 500 nm thick on a mirror, with no reflection at its front, absorbs 53.8. With only the radiative loss of a perfect absorber with that gap, a film's efficiency would be 24.0%.", "Spin–orbit coupling, which is left out, narrows the least direct gap by 0.12 eV, and may move the onsets by as much.", "The onsets share the error of HSE06's gap. In our tests on 27 semiconductors to which it gave under 1 eV, HSE06 missed the measured gap by 0.2 eV on average.", "The remaining notes are on the crystal's structure and ground state.", "Learned potentials relaxed some other structures of this formula and put them higher, and DFT didn't calculate them, so one may still be lower."]}, "run_times": {"this_property": ["HSE06 single point with band energies (24 atoms, 8 k-points, bands at 7 k-points): 40 s on 32 vCPUs (AMD EPYC).", "r²SCAN+rVV10 single point with independent-particle optics (24 atoms, 40 k-points, 329 bands, k·p interpolation between the k-points): 1.9 min on 16 vCPUs (AMD EPYC).", "r²SCAN+rVV10 single point with independent-particle optics (24 atoms, 40 k-points, 1 k-point for the optics, 62 empty bands): 51 s on 16 vCPUs (AMD EPYC).", "Together these used 66 vCPU-minutes."]}}